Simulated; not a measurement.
{"formula": "BiIn2Se4", "space_group": "I4/m", "property": "band gap", "method": {"name": "HSE06, without phonons or spin–orbit coupling, but for the values that name the coupling", "program": "dft", "known_error": "We have no test on such magnets, and in our tests on 44 magnetic insulators of 3d metals HSE06 missed the measured gap by 0.7 eV on average."}, "notes": ["Whether the gap is direct is judged in the zone of the magnetic cell, which is twice as large as the crystal's primitive cell and folds its bands.", "That is with the moments along c, and is only an estimate, since a magnet's band edges may be other states in the two methods.", "The remaining notes are on the crystal's structure and ground state.", "r²SCAN+rVV10 can choose the wrong magnetic order, or give one to a crystal that really has none."], "caution": "The crystal's structure or ground state is in some doubt; see the notes after the results.", "structure": {"cell": {"a": 7.779, "c": 6.863}, "sites": [["Bi", "2a", 0, 0, 0], ["In", "4d", 0, 0.5, 0.25], ["Se", "8h", 0.1889, 0.3306, 0]], "relaxed_in": "r²SCAN+rVV10", "starting_structure": "a calculated one from the Alexandria database"}, "values": {"band_gap_eV": 1.53, "gap_type": "indirect", "least_direct_gap_eV": 1.73, "band_gap_with_spin_orbit_eV": 1.26, "sizes_of_the_largest_moments_within_atomic_spheres_μB": {"Bi": 0.38}}, "ground_state": {"method": "r²SCAN+rVV10", "program": "dft", "energy_above_hull_meV_per_atom": 82, "band_gap_eV": 1.11, "band_gap_with_spin_orbit_eV": 0.84, "magnetic_order": "antiferromagnetic"}, "notes_on_the_results": {"notes": ["The gap with spin–orbit coupling is HSE06's, less the 0.27 eV that the coupling takes from the gap in r²SCAN+rVV10 on this structure.", "The remaining notes are on the crystal's structure and ground state.", "The crystal lies 82 meV per atom above another structure of this formula, one built by analogy with a form of BiGa₂Se₄, in space group P4/nnc."]}, "run_times": {"this_property": ["HSE06 single point with band energies (14 atoms, 18 k-points, bands at 7 k-points, spin-polarised): 43 s on 16 vCPUs (AMD EPYC)."]}}